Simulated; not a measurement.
{"material": "amorphous Fe₆₈B₁₆Ni₁₂Mo₂Si₂", "nominal_atomic_percent": {"B": 16.0, "Fe": 68.0, "Mo": 2.0, "Ni": 12.0, "Si": 2.0}, "how_its_cells_were_made": "The learned potential PET-OMat-S 1.0 cooled 4 melts of about 100 atoms (starting temperature 2700 to 3300 K) at 74 to 90 K/ps, with its pressure corrected to DFT's, to 45% of their starting temperature, and then to 300 K in a few ps. VASP, in r²SCAN at one k-point, with collinear spin from a ferromagnetic start, then relaxed each glass's atoms and volume at 0 K. So fast a quench leaves more disorder than a real glass has, and the composition may really crystallise or unmix.", "cell": "Number 1 of 4. One cell's values scatter about the glass's.", "atoms_in_the_cell": {"B": 16, "Fe": 68, "Mo": 2, "Ni": 12, "Si": 2}, "structure": {"method": "A learned potential's quench, relaxed in r²SCAN by VASP.", "cubic_cell_side_angstrom": 10.292, "positions_angstrom": {"B": [[2.62, 5.87, 6.71], [9.15, 7.89, 8.74], [0.06, 7.72, 5.78], [5.64, 7.7, 4.42], [9.27, 3.01, 5.71], [1.13, 1.06, 4.8], [9.21, 5.48, 0.97], [1.72, 2.09, 8.81], [5.28, 5.1, 9.81], [4.17, 5.6, 2.35], [7.15, 2.82, 0.52], [0.5, 3.79, 6.31], [10.25, 2.3, 2.24], [1.91, 7.03, 0.73], [7.36, 9.84, 1.24], [4.88, 0.9, 9.33]], "Fe": [[7.34, 4.92, 0.08], [0.58, 5.78, 6.66], [7.76, 10.28, 3.35], [2.2, 6.14, 2.83], [8.62, 1.35, 1.29], [4.41, 5.24, 7.83], [0.8, 9.65, 5.72], [6.79, 9.41, 5.92], [0.16, 4.41, 2.59], [2.03, 6.01, 8.81], [8.52, 2.35, 3.7], [2.69, 9.97, 4.17], [1.93, 4.7, 4.89], [5.31, 7.19, 9.24], [2.85, 0.48, 9.98], [3.59, 5.96, 0.43], [7.16, 8.71, 8.45], [8.26, 6.35, 2.62], [1.12, 5.11, 0.51], [2.68, 9.77, 7.06], [5.32, 9.81, 3.69], [4.86, 9.51, 8.09], [4.39, 1.97, 0.78], [4.05, 7.74, 2.94], [4.84, 3.13, 6.15], [1.99, 8.95, 1.64], [8.99, 8.67, 4.52], [4.17, 6.09, 5.31], [3.58, 1.67, 7.9], [2.98, 8.28, 9.61], [5.36, 4.04, 1.46], [3.2, 3.74, 9.56], [5.34, 9.31, 0.49], [6.82, 5.19, 8.12], [4.05, 4.16, 3.94], [1.41, 2.58, 0.58], [9.44, 3.54, 0.45], [0.13, 6.91, 1.84], [4.24, 8.61, 5.52], [9.28, 9.25, 7.11], [2.04, 1.9, 2.84], [0.96, 10.08, 8.67], [7.99, 7.45, 0.31], [2.14, 7.41, 5.35], [4.39, 1.85, 3.62], [7.37, 2.92, 6.36], [10.29, 0.37, 3.28], [6.1, 1.21, 7.53], [7.86, 3.97, 2.19], [2.48, 3.85, 7.19], [0.57, 3.9, 8.66], [6.48, 1.32, 4.88], [8.88, 9.81, 9.84], [6.39, 1.6, 2.2], [5.9, 7.3, 6.8], [6.33, 3.47, 3.96], [5.95, 5.8, 3.39], [5.61, 3.11, 9.11], [0.94, 7.86, 7.7], [8.92, 0.81, 5.45], [6.79, 0.88, 9.97], [0.43, 2.85, 4.36], [6.33, 5.09, 5.78], [2.72, 2.12, 5.37], [0.87, 8.33, 3.61], [9.21, 8.99, 1.89], [8.04, 2.97, 8.85], [0.39, 8.17, 10.12]], "Mo": [[0.54, 1.73, 6.95], [8.53, 6.84, 6.85]], "Ni": [[8.57, 4.7, 4.64], [6.76, 8.26, 2.53], [5.82, 6.51, 1.16], [10.0, 1.66, 9.38], [7.41, 7.05, 4.74], [3.78, 0.05, 2.03], [9.01, 4.4, 7.18], [3.52, 7.49, 7.47], [0.58, 0.38, 0.93], [9.44, 5.88, 9.19], [8.33, 0.85, 7.84], [2.93, 3.94, 1.81]], "Si": [[4.49, 0.6, 5.85], [10.27, 6.21, 4.28]]}}, "density": {"method": "The volume that VASP's r²SCAN gave after the learned potential's quench.", "known_error": "Against 31 measured amorphous metals it was 3% high on average, and its root-mean-square error in a change was 9%.", "g_per_cm3": 7.5}}